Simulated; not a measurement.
{"formula": "Ca2PtSnO6", "space_group": "P2_1/c", "property": "point defect", "of": {"defect": "O vacancy", "site": ["O", "4e", 0.1398, 0.2014, 0.4462]}, "method": {"name": "DD-RSH-CAM supercell at one k-point, with the atoms held where r²SCAN left them after a search in PBEsol, and corrected for its size", "program": "VASP 6.6.1, with our DFT code for the band gap and the permittivities, and pydefect 0.10.1 for the correction", "known_error": "Seven anion vacancies' levels were 0.2 eV from measured ones on average."}, "notes": ["The remaining notes are on the crystal's structure and ground state.", "In our tests on compounds of Rh, Ir, Pd, Pt or Au with oxygen or a halogen, the gap in r²SCAN was typically 30 to 50% narrower than HSE06's, which may itself be too wide."], "caution": "Some of these results are doubtful; see the notes after them.", "values": {"host_band_gap_eV": 3.7, "stable_charges": [2, 1, 0, -1, -2], "transition_levels": [{"charges": "+2/+1", "above_valence_band_eV": 0.85, "below_conduction_band_eV": 2.86}, {"charges": "+1/0", "above_valence_band_eV": 1.93, "below_conduction_band_eV": 1.78}, {"charges": "0/-1", "above_valence_band_eV": 3.21, "below_conduction_band_eV": 0.5}, {"charges": "-1/-2", "above_valence_band_eV": 3.51, "below_conduction_band_eV": 0.19}]}, "structure": {"cell": {"a": 5.456, "b": 5.64, "c": 9.451, "beta": 124.56}, "sites": [["Ca", "4e", 0.2319, 0.0589, 0.7487], ["Pt", "2a", 0, 0, 0], ["Sn", "2d", 0.5, 0, 0.5], ["O", "4e", 0.1398, 0.2014, 0.4462], ["O", "4e", 0.245, 0.6999, 0.4441], ["O", "4e", 0.3537, 0.0382, 0.2471]], "relaxed_in": "r²SCAN", "starting_structure": "a calculated one from the Alexandria database"}, "ground_state": {"method": "r²SCAN", "program": "our DFT code", "energy_above_hull_meV_per_atom": 37, "magnetic_order": "none"}, "notes_on_the_results": {"notes": ["Charges from +2 to −2 were calculated, in a supercell of 80 atoms whose images lie 10.9 Å apart. There, at one mean-value k-point, away from Γ, VASP relaxed 13 defect structures with PBEsol, and then, with r²SCAN, the best at each charge that the defect held. A relaxation stops, often at its first step in the second functional, once it is predicted to gain under 4 meV more in the first or 8 meV in the second, and that gain is counted. One that runs out of steps may have up to 50 meV left. The size correction (after Kumagai and Oba) uses a static permittivity of 12.8 to 15.7 by axis. Of three sites it is on the one that is lowest at a charge of +2, by 0.05 and 0.09 eV in PBEsol. Its other charges were started only there, and on another site its levels may differ.", "VASP then ran DD-RSH-CAM on five of the defect's structures and on the perfect cell, with the atoms held. Those are the states that were stable in r²SCAN or might become so, and the hybrid hasn't tested any other charge. The valence-band top is the perfect cell's highest level, moved by r²SCAN's step from its k-point to the true top, and the gap of 3.7 eV is DD-RSH-CAM's by our DFT code. These values leave out spin–orbit coupling, which narrows the ground state's gap by 0.09 eV. DD-RSH-CAM's share of exact exchange falls from 100% at short range to 18% at long range, which is the inverse of the crystal's electronic permittivity, and is half way between at 0.3 Å. Where a band edge is made of d levels whose shell isn't full, DD-RSH-CAM's gap can be far too wide: by 1 to 3 eV in the monoxides from MnO to NiO (Liu et al., 2020, J. Phys.: Condens. Matter 32, 015502). In our tests it is 0.7 eV too wide in TiO₂, whose shell is empty, and in LiCoO₂, whose cobalt has no moment, it is 6.5 eV where HSE06 gives 4.2.", "As the Fermi level rises through the gap, the defect's charge goes from +2 to +1, then 0, then −1, then −2. (+2/+1) lies 0.85 eV above the valence-band top and 2.86 eV below the conduction-band bottom. (+1/0) lies 1.93 eV above the valence-band top and 1.78 eV below the conduction-band bottom. (0/−1) lies 3.21 eV above the valence-band top and 0.50 eV below the conduction-band bottom. (−1/−2) lies 3.51 eV above the valence-band top and 0.19 eV below the conduction-band bottom.", "Counting from the valence-band top, the study from r²SCAN's energies, in HSE06's gap of 2.8 eV, has (+2/+1) at 0.44 eV; (+1/0) at 1.11 eV; (0/−1) at 2.46 eV. That puts (+2/+1) 2.31 eV, (+1/0) 1.64 eV and (0/−1) 0.30 eV below HSE06's conduction-band bottom.", "At a charge of +2, its nearest Pt (at first 2.03 Å away) moves about 0.05 Å outwards, its nearest Sn (at first 2.07 Å away) moves about 0.2 Å outwards, and its nearest Ca (at first 2.33 Å away) moves about 0.15 Å outwards. At a charge of +1, with one unpaired electron and 85% of the atoms' spin on one Pt and one O, its nearest Pt (at first 2.03 Å away) moves about 0.05 Å inwards, its nearest Sn (at first 2.07 Å away) moves about 0.15 Å outwards, and its nearest Ca (at first 2.33 Å away) moves about 0.1 Å outwards. At a charge of 0, its nearest Pt (at first 2.03 Å away) moves about 0.3 Å inwards, its nearest Sn (at first 2.07 Å away) moves about 0.05 Å outwards, and its nearest Ca (at first 2.33 Å away) moves about 0.05 Å outwards. At a charge of −1, with one unpaired electron and 45% of the atoms' spin on one Sn and one Pt, its nearest Pt (at first 2.03 Å away) moves about 0.3 Å inwards, its nearest Sn (at first 2.07 Å away) moves about 0.1 Å inwards, and its nearest Ca (at first 2.33 Å away) moves by under 0.05 Å on average. At a charge of −2, its nearest Pt (at first 2.03 Å away) moves about 0.3 Å inwards, its nearest Sn (at first 2.07 Å away) moves about 0.2 Å inwards, and its nearest Ca (at first 2.33 Å away) moves about 0.05 Å inwards.", "At a charge of +2, DD-RSH-CAM leaves a force of 1.5 eV/Å, net of any in the perfect cell, on an atom, so that state might gain up to some tenths of an eV by relaxing.", "That near the conduction-band bottom, and at so high a charge, (−1/−2) may not lie in the gap at all, given the error of the correction for the cell's size.", "In the study in r²SCAN, the last electron at a charge of −1 and −2 is bound hardly more deeply, if at all, than one that traps itself in the perfect crystal, which gains perhaps 0.21 eV with its self-interaction avoided. So it may belong or pass to the host, and those charges may not be stable."]}, "run_times": {"this_property": ["Our DFT code, r²SCAN DFPT permittivity and Born charges with their ground state (20 atoms, 72 k-points, further k-points of its own for the field's response): 52 s on 16 vCPUs (Intel Xeon).", "Our DFT code, RPA@r²SCAN dielectric matrix at one q-point with its ground state (20 atoms, 2 k-points, 999 empty bands, 150 eV screening cutoff): 11 s on 16 vCPUs (AMD EPYC).", "Our DFT code, DD-RSH-CAM single point (20 atoms, 40 k-points): 1.8 min on 16 vCPUs (Intel Xeon).", "Our DFT code, DD-RSH-CAM's screened stand-in single point with band energies (20 atoms, 40 k-points, bands at 2 k-points): 2.1 min on 16 vCPUs (AMD EPYC).", "Our DFT code, r²SCAN single point (20 atoms, 36 k-points): 11 s on 4 vCPUs (AMD EPYC).", "Our DFT code, HSE06 single point with band energies (20 atoms, 40 k-points, bands at 2 k-points): 87 s on 16 vCPUs (AMD EPYC).", "Our DFT code, r²SCAN single point with band energies (20 atoms, 72 k-points, bands at 4 k-points): 14 s on 4 vCPUs (AMD EPYC).", "Our DFT code, r²SCAN DFPT Γ-point phonons, permittivity and Born charges with their ground state (20 atoms, 72 k-points, further k-points of its own for the field's response): 91 s on 16 vCPUs (AMD EPYC).", "pydefect, finite-size charge corrections, 19 runs: 2 to 3 s each on 4 vCPUs, summing to 40 s.", "Its runs, timed or not, include those on the perfect crystal, and the semilocal search for the defect's structures."]}}